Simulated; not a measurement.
{"formula": "LiAgNiF4", "space_group": "Imma", "property": "Bader charges", "method": {"name": "r²SCAN+U (U = 2.4 eV on Ni), with Bader's analysis of the density", "program": "our DFT code", "known_error": "In our tests on over 100 crystals, our DFT code's and VASP's mean charges of an element differed by 0.01 e in the median, and by about 0.3 e at most, in perchlorates, where our DFT code's match a calculation with all the electrons."}, "notes": ["A Bader charge is not an oxidation state: in a salt it's usually smaller, and in an alloy it also counts how the atoms share the space.", "Our own script averages the atoms' charges, and gives any maximum of the density on a bond between two like atoms of a non-metal or metalloid to those atoms.", "The remaining notes are on the crystal's structure and ground state.", "In our tests on five chlorides and bromides, the gap in r²SCAN with a U was up to 1.5 eV too narrow. We have tested no fluoride, whose gap may be several eV too narrow.", "r²SCAN+U can choose the wrong magnetic order, or give one to a crystal that really has none."], "values": {"mean_charges_e": {"Li": 0.92, "Ag": 0.75, "Ni": 1.48, "F": -0.79}, "mean_basin_volumes_Å3": {"Li": 3.2, "Ag": 20.3, "Ni": 9.2, "F": 13.7}}, "structure": {"cell": {"a": 5.721, "b": 6.335, "c": 9.664}, "sites": [["Li", "4c", 0.25, 0.25, 0.25], ["Ag", "4e", 0, 0.25, 0.6708], ["Ni", "4a", 0, 0, 0], ["F", "8h", 0, 0.0472, 0.2047], ["F", "8i", 0.2245, 0.25, 0.0048]], "relaxed_in": "r²SCAN+U (U = 2.4 eV on Ni)", "starting_structure": "a calculated one from the Alexandria database"}, "ground_state": {"method": "r²SCAN+U", "program": "our DFT code", "energy_above_hull_meV_per_atom": 66, "magnetic_order": "antiferromagnetic"}, "run_times": {"this_property": ["Our DFT code, r²SCAN+U single point with Bader charges (28 atoms, 120 k-points, spin-polarised): 69 s on 16 vCPUs (Intel Xeon)."]}}